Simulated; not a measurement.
{"formula": "Pd5CuAu6", "space_group": "Cmmm", "property": "orbital make-up of the electronic states", "method": {"name": "r²SCAN, with Löwdin's projections of the states", "program": "our DFT code", "known_error": "In our tests on 61 crystals, our DFT code and VASP agreed within 0.05 eV on a centre and 1 point on a share nine times in ten, but another choice of orbitals often changes a share by 10 to 60% of itself, and typically moves a centre by 0.1 eV, or by 0.3 for an early metal's d and 0.7 for a metal's p."}, "notes": ["Our DFT code projects the states on free atoms' orbitals, made orthogonal by Löwdin's method, and our own script averages over energy, so counts and shares are approximate.", "A shell's centre is the mean energy of the middle 80% of its filled states, over all its element's atoms, and its marks are the means around their 10% and 90% points. Its count includes its share of the bonds, so a formally empty shell has one too.", "Energies are from the Fermi level, and states are counted down to −12 eV. A shell may have gaps between its marks, so its centre is a mean and needn't be a level. Weight in a distant band can pull a mark far out, and the centre too.", "Densities of states are of both spins, and are converged to about 5%, except beside narrow peaks and in dips. Those at the Fermi level are averaged over about 0.1 eV, so beside a steep edge they take in its tail.", "The rest of the states lies in shells that aren't named, such as most elements' outer s, or in no orbital, as between the atoms. Most metals' empty p shells aren't projected on, so their neighbours' counts and shares take in part of that weight.", "These states are calculated without spin–orbit coupling, which would split Au 5d."], "structure": {"cell": {"a": 4.495, "b": 13.486, "c": 6.346}, "sites": [["Pd", "2a", 0, 0, 0], ["Pd", "4i", 0, 0.3326, 0], ["Pd", "4j", 0, 0.3301, 0.5], ["Cu", "2d", 0, 0, 0.5], ["Au", "4l", 0, 0.5, 0.2602], ["Au", "8n", 0, 0.1623, 0.2537]], "relaxed_in": "r²SCAN", "starting_structure": "a calculated one from the Alexandria database"}, "values": {"filled_shells": {"Pd 4d": {"electrons_per_atom": 9.4, "centre_eV": -2.08, "lower_mark_eV": -4.9, "upper_mark_eV": -0.6}, "Cu 3d": {"electrons_per_atom": 9.8, "centre_eV": -2.04, "lower_mark_eV": -4.0, "upper_mark_eV": -1.2}, "Au 5d": {"electrons_per_atom": 9.7, "centre_eV": -3.84, "lower_mark_eV": -5.4, "upper_mark_eV": -1.4}}, "states_at_the_fermi_level_per_eV_per_atom": 0.29, "mean_states_per_eV_per_atom_in_ranges_from_the_fermi_level": {"−1.5 to 0 eV": 1.6, "−0.3 to 0 eV": 0.51, "0 to 0.3 eV": 0.23, "0 to 1.5 eV": 0.26}, "shares_at_the_fermi_level_percent": {"Pd 4d": 48, "Au 5d": 22, "Cu 3d": 2, "the rest": 28}, "states_at_the_fermi_level_per_eV_per_atom_of_its_element": {"Pd 4d": 0.33, "Cu 3d": 0.061, "Au 5d": 0.13}}, "ground_state": {"method": "r²SCAN", "program": "our DFT code", "energy_above_hull_meV_per_atom": 26, "magnetic_order": "none"}, "notes_on_the_results": {"notes": ["Within 1.5 eV of the Fermi level the density of states, per eV and atom and averaged over about 0.1 eV, is highest (2.64) at −1.40 eV. It stays above half of that from −2.23 to −0.53 eV, which reaches beyond those 1.5 eV. Within 1.5 eV of the Fermi level it is lowest (0.23) at +0.20 eV.", "The remaining notes are on the crystal's structure and ground state.", "Another structure of this formula, one from Alexandria in space group Immm, lies 9 meV per atom below the crystal."]}, "run_times": {"this_property": ["Our DFT code, r²SCAN single point with density of states (12 atoms, 384 k-points, 2,816-point k-mesh for the density of states): 88 s on 16 vCPUs (Intel Xeon)."]}}